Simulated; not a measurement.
{"formula": "C6H7IN2S", "space_group": "P-1", "property": "relaxed structure and formation energy", "method": {"name": "r²SCAN+rVV10", "program": "dft", "known_error": "On molecular and organic crystals with hydrogen in our tests, none with a Hubbard U, it put 14 formation energies 0.1 eV per atom below their measured enthalpies, and made volumes 5% too small, on average. Its competing phases and elements may have used any of our builds. Put on one zero, their energies agreed within 0.13 meV per atom in nine of ten, but about one magnetic run in fifty ended in another state."}, "notes": ["The values with spin–orbit coupling rest on a further run, with no atom moved. All the others leave it out.", "The hull is built from a list of measured and predicted phases of these elements, in the same method. Most of those were relaxed by a learned potential and then loosely by DFT, which in a few left the potential's cell as it was.", "The formation energy leaves out zero-point energy, which matters with so much hydrogen, and in our tests those of compounds rich in N–H bonds lay 0.06 to 0.19 eV per atom below their measured enthalpies.", "The cohesive energy is relative to free atoms, and not to free molecules.", "An organic compound can lie far above the hull and still keep, since its bonds change only over high barriers.", "The groups are judged by their atoms' distances, and leave out bonds to metals.", "A label such as C1 counts that element's sites, in the structure's order.", "The formation energy is relative to graphite, H₂ molecules, N₂ molecules, orthorhombic S₈ and solid I₂.", "Our list of phases has no other structure of this formula, so none was compared.", "With spin–orbit coupling a gap in r²SCAN+rVV10 is usually too narrow, so it needn't be nearer the real one than the gap without."], "caution": "Some of these results are doubtful; see the notes after them.", "structure": {"cell": {"a": 4.339, "b": 8.051, "c": 12.619, "alpha": 101.42, "beta": 95.97, "gamma": 105.86}, "sites": [["C", "2i", 0.0088, 0.3787, 0.3413], ["C", "2i", 0.0335, 0.5735, 0.8396], ["C", "2i", 0.0807, 0.5291, 0.7325], ["C", "2i", 0.1419, 0.2414, 0.3075], ["C", "2i", 0.1812, 0.201, 0.1983], ["C", "2i", 0.2537, 0.1468, 0.3859], ["H", "2i", 0.0263, 0.5898, 0.5743], ["H", "2i", 0.0977, 0.5083, 0.9018], ["H", "2i", 0.1383, 0.2639, 0.05], ["H", "2i", 0.1851, 0.4227, 0.7078], ["H", "2i", 0.1709, 0.9214, 0.2648], ["H", "2i", 0.2911, 0.1013, 0.1636], ["H", "2i", 0.3655, 0.9192, 0.3928], ["N", "2i", 0.0946, 0.2941, 0.1299], ["N", "2i", 0.2706, 0.9865, 0.3437], ["S", "2i", 0.3679, 0.2475, 0.5195], ["I", "2i", 0.4128, 0.208, 0.8919]], "relaxed_in": "r²SCAN+rVV10", "before_relaxation": {"source": "a measured one from the Crystallography Open Database", "space_group": "P-1", "cell": {"a": 4.402, "b": 8.194, "c": 12.681, "alpha": 102.49, "beta": 96.5, "gamma": 102.29}, "sites": [["C", "2i", 0.0148, 0.3803, 0.3379], ["C", "2i", 0.0245, 0.5778, 0.8413], ["C", "2i", 0.0737, 0.53, 0.7358], ["C", "2i", 0.1459, 0.2417, 0.3057], ["C", "2i", 0.1862, 0.1974, 0.1976], ["C", "2i", 0.2532, 0.1476, 0.3852], ["H", "2i", 0.014, 0.5868, 0.5898], ["H", "2i", 0.0789, 0.5177, 0.892], ["H", "2i", 0.1302, 0.2603, 0.0621], ["H", "2i", 0.1653, 0.4385, 0.7141], ["H", "2i", 0.1899, 0.9408, 0.2761], ["H", "2i", 0.2716, 0.1045, 0.1727], ["H", "2i", 0.3109, 0.9266, 0.3874], ["N", "2i", 0.1016, 0.289, 0.1289], ["N", "2i", 0.2511, 0.9868, 0.345], ["S", "2i", 0.3809, 0.2505, 0.516], ["I", "2i", 0.4131, 0.2079, 0.8913]]}}, "values": {"formation_energy_eV_per_atom": -0.082, "energy_above_hull_meV_per_atom": 190, "cohesive_energy_eV_per_atom": 4.6, "band_gap_eV": 1.57, "gap_is_direct": false, "least_direct_gap_eV": 1.59, "density_g_per_cm3": 2.16, "volume_Å3_per_atom": 12.05, "magnetic_order": "none", "formation_energy_with_spin_orbit_eV_per_atom": -0.08, "band_gap_with_spin_orbit_eV": 1.43, "least_direct_gap_with_spin_orbit_eV": 1.43, "covalent_groups_of_non_metals_per_formula_unit": {"C6H7N2S": 1}, "dimensions_of_bonding": 0, "is_polar": false, "nearest_neighbours_Å": {"H–N": 1.02, "C–H": 1.08, "C–N": 1.32, "C–C": 1.38, "C–S": 1.68, "H–I": 2.46}, "neighbours": {"C1 and C3": "1 H at 1.08 Å and 2 C at 1.38 to 1.40 Å (C–C–C 119 to 121°)", "C2 and C5": "1 H at 1.08 to 1.09 Å, 1 N at 1.34 Å and 1 C at 1.38 to 1.39 Å (N–C–C 119 to 120°)", "C4": "3 C (1 at 1.39, 1 at 1.40 and 1 at 1.48 Å)", "C6": "1 N at 1.32 Å, 1 C at 1.48 Å (N–C–C 116°) and 1 S at 1.68 Å", "H1, H2, H4 and H6": "1 C at 1.08 to 1.09 Å", "H3": "1 N at 1.04 Å, facing 1 I at 2.46 Å (N–H···I 162°)", "H5": "1 N at 1.02 Å, facing 1 I at 2.85 Å (N–H···I 145°)", "H7": "1 N at 1.02 Å, facing 1 S at 2.35 Å (N–H···S 170°)", "N1": "1 H at 1.04 Å and 2 C at 1.34 Å (C–N–C 123°)", "N2": "2 H at 1.02 Å (118° apart) and 1 C at 1.32 Å", "S": "1 C at 1.68 Å", "I": "1 H at 2.46 Å"}, "lowest_mixture_of_other_formulas": [{"formula": "NH4I", "space_group": "P4/nmm", "share_of_atoms": 0.353, "formation_energy_eV_per_atom": -0.499, "structure_is_from": "the Materials Project"}, {"formula": "C", "share_of_atoms": 0.343}, {"formula": "(NH4)2S5", "space_group": "P2_1/c", "share_of_atoms": 0.147, "formation_energy_eV_per_atom": -0.3, "structure_is_from": "the Materials Project"}, {"formula": "(NH4)2S", "space_group": "Fm-3m", "share_of_atoms": 0.108, "formation_energy_eV_per_atom": -0.377, "structure_is_from": "OQMD"}, {"formula": "C3H6N6", "space_group": "P2_1/c", "share_of_atoms": 0.049, "formation_energy_eV_per_atom": -0.23}], "energy_above_that_mixture_meV_per_atom": 190}, "measured": ["Measured at an unlisted temperature: a = 4.402 Å, b = 8.194 Å, c = 12.681 Å, α = 102.49°, β = 96.50° and γ = 102.29° (Sharif et al., Acta Crystallographica E, 2009; COD 2223393). The relaxed volume is 4.8% smaller. In the measured cell, the relaxed fractional coordinates put every atom but H within 0.09 Å of its measured place, and every H within 0.27 Å. A measured place of H is often rough, above all where it was found with X-rays, which hardly see H and put it too near the atom that it is bonded to.", "Measured: volume 12.66 Å³/atom (296 K, diffraction)."], "notes_on_the_results": {"notes": ["DFT reaches this structure both by itself and after a learned potential has taken the relaxation's first steps. No distortion of lower symmetry was looked for, except any that an order of spins or orbitals brings, so the crystal may be unstable against one.", "The strongest bonds, judged by their lengths, form separate C₆H₇N₂S groups and single I atoms, and the shortest contact between those is H–H at 2.08 Å. That joins two of one kind of part, and not parts of different kinds. Between atoms other than H it is C–C at 3.26 Å.", "The relaxed crystal is itself among the listed phases, and the Materials Project or the COD lists a sample in its space group.", "No moments survive from a start with parallel spins.", "The band gap is indirect, from the zone-boundary point k = (0, 0.5, −0.5) to Γ. The least direct gap lies at Γ. Here k is in the reciprocal axes of the conventional cell.", "In our tests on crystals of molecules, so narrow a gap in r²SCAN+rVV10 was typically 25 to 40% narrower than HSE06's, which may itself be too narrow."]}, "run_times": {"relaxation_and_ground_state": ["The learned potential PET-MAD, first guess at the structure, which DFT may not use (34 atoms): 27 s on 4 vCPUs (Intel Xeon).", "r²SCAN+rVV10 single point, 3 runs (34 atoms): from 7 s (24 k-points) to 11 s (30 k-points, spin-polarised) on 16 vCPUs, summing to 28 s.", "r²SCAN+rVV10 relaxation, 5 runs (34 atoms): from 8 s (30 k-points, 2 steps) to 25 s (30 k-points, 14 steps) on 16 vCPUs (AMD EPYC), summing to 79 s.", "r²SCAN+rVV10 single point with band energies, 2 runs (34 atoms, 30 k-points): 9 s (bands at 38 k-points) and 19 s (bands at 124 k-points) on 16 vCPUs (AMD EPYC).", "r²SCAN+rVV10+SOC single point with band energies, 2 runs (34 atoms, 24 k-points): 15 s (bands at 13 k-points) and 19 s (with a search for the band edges over many further k-points) on 16 vCPUs (AMD EPYC).", "Together these used 47 vCPU-minutes."]}}